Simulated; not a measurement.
{"series": "Loss of Me from SnMeZ3 as a radical, in the gas", "what_changes": "the ligand Z, which stays", "about": "These values are gathered from the members' own records, and the series may have further members that aren't given here. A pair of members is compared in the methods that have both. The methods disagree on it if two put it in opposite orders, each by more than any stated margin, and it's otherwise too close to tell if one is within that margin. Signs are counted likewise. A percentage is null where the mean size is within the margin. Agreement between methods doesn't show that they're right.", "quantities": [{"quantity": "the reaction's enthalpy at 298 K, in kJ/mol", "methods_and_checks": ["Single points, in Gaussian bases, on PBE0-D3(BJ) structures, with shared vibrational and spin–orbit terms. CCSD(T) is in a triple-zeta basis, with MP2's correction to quadruple zeta. A member may never have been made. The check that follows covers only the members that are marked as within it. On 36 measured main-group bond enthalpies (nearly all to H, halogens or alkyls, and none of them to Ga or In), ωB97M-V is off by a mean of 10 kJ/mol (3.1%), and passes the marks that were set beforehand."], "members": [{"member": "SnH3Me (Z = H)", "note": "It's within the check.", "ωB97M-V": 288.4, "PBE0-D3(BJ)": 280.9, "r²SCAN-D4": 262.9, "ωB97M(2)": 293.4, "CCSD(T)": 288.1}, {"member": "SnMe4 (Z = Me)", "note": "It's within the check.", "ωB97M-V": 294.4, "PBE0-D3(BJ)": 284.9, "r²SCAN-D4": 266.1, "ωB97M(2)": 298.9, "CCSD(T)": 294.6}, {"member": "SnMeF3 (Z = F)", "note": "It's within the check.", "ωB97M-V": 300.0, "PBE0-D3(BJ)": 291.3, "r²SCAN-D4": 271.4, "ωB97M(2)": 304.8, "CCSD(T)": 306.4}, {"member": "SnMeCl3 (Z = Cl)", "note": "It's within the check.", "ωB97M-V": 286.6, "PBE0-D3(BJ)": 275.5, "r²SCAN-D4": 256.4, "ωB97M(2)": 293.7, "CCSD(T)": 289.2}, {"member": "SnMe(NH2)3 (Z = NH2, amido)", "note": "It's within the check.", "ωB97M-V": 275.1, "PBE0-D3(BJ)": 260.6, "r²SCAN-D4": 235.5, "ωB97M(2)": 280.4, "CCSD(T)": 276.7}, {"member": "SnMe(NMe2)3 (Z = NMe2, dimethylamido)", "note": "It's within the check.", "ωB97M-V": 269.1, "PBE0-D3(BJ)": 246.9, "r²SCAN-D4": 211.7, "ωB97M(2)": 269.5, "CCSD(T)": 264.4}, {"member": "SnMe(OH)3 (Z = OH, hydroxo)", "note": "It's within the check.", "ωB97M-V": 289.5, "PBE0-D3(BJ)": 278.5, "r²SCAN-D4": 256.6, "ωB97M(2)": 294.6, "CCSD(T)": 294.0}, {"member": "SnMe(OMe)3 (Z = OMe, methoxo)", "note": "It's within the check.", "ωB97M-V": 287.1, "PBE0-D3(BJ)": 272.0, "r²SCAN-D4": 245.8, "ωB97M(2)": 290.7, "CCSD(T)": 290.9}], "agreement": {"margin": 4.0, "all methods": {"on_each_member's_sign": {"agree": 8, "disagree": 0}, "on_each_pair's_order": {"agree": 19, "disagree": 1, "too_close_to_tell": 8}}, "PBE0-D3(BJ) against ωB97M-V": {"on_each_member's_sign": {"agree": 8, "disagree": 0}, "on_each_pair's_order": {"agree": 21, "disagree": 0, "too_close_to_tell": 7}, "mean_difference": -12.5, "mean_absolute_difference_as_percent_of_the_mean_size": 4.3, "mean_absolute_difference_in_changes_between_members_as_percent_of_their_mean_size": 46.5}, "r²SCAN-D4 against ωB97M-V": {"on_each_member's_sign": {"agree": 8, "disagree": 0}, "on_each_pair's_order": {"agree": 21, "disagree": 0, "too_close_to_tell": 7}, "mean_difference": -35.5, "mean_absolute_difference_as_percent_of_the_mean_size": 12.4, "mean_absolute_difference_in_changes_between_members_as_percent_of_their_mean_size": 100.4}, "ωB97M(2) against ωB97M-V": {"on_each_member's_sign": {"agree": 8, "disagree": 0}, "on_each_pair's_order": {"agree": 22, "disagree": 0, "too_close_to_tell": 6}, "mean_difference": 4.47, "mean_absolute_difference_as_percent_of_the_mean_size": 1.6, "mean_absolute_difference_in_changes_between_members_as_percent_of_their_mean_size": 17.8}, "CCSD(T) against ωB97M-V": {"on_each_member's_sign": {"agree": 8, "disagree": 0}, "on_each_pair's_order": {"agree": 20, "disagree": 0, "too_close_to_tell": 8}, "mean_difference": 1.76, "mean_absolute_difference_as_percent_of_the_mean_size": 1.1, "mean_absolute_difference_in_changes_between_members_as_percent_of_their_mean_size": 35.2}}}, {"quantity": "the length of the bond that breaks, in Å", "methods_and_checks": ["Relaxed in PBE0-D3(BJ), in the DFT code. On 33 measured gas-phase bond lengths, PBE0-D3(BJ) is off by a mean of 0.009 Å (0.5%), and passes the marks that were set beforehand."], "members": [{"member": "SnH3Me (Z = H)", "PBE0-D3(BJ)": 2.14}, {"member": "SnMe4 (Z = Me)", "PBE0-D3(BJ)": 2.149}, {"member": "SnMeF3 (Z = F)", "PBE0-D3(BJ)": 2.104}, {"member": "SnMeCl3 (Z = Cl)", "PBE0-D3(BJ)": 2.114}, {"member": "SnMe(NH2)3 (Z = NH2, amido)", "PBE0-D3(BJ)": 2.133}, {"member": "SnMe(NMe2)3 (Z = NMe2, dimethylamido)", "PBE0-D3(BJ)": 2.135}, {"member": "SnMe(OH)3 (Z = OH, hydroxo)", "PBE0-D3(BJ)": 2.11}, {"member": "SnMe(OMe)3 (Z = OMe, methoxo)", "PBE0-D3(BJ)": 2.107}]}]}